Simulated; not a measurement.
{"formula": "Ni4In", "space_group": "I4/m", "property": "Bader charges", "method": {"name": "r²SCAN, with Bader's analysis of the density", "program": "our DFT code", "known_error": "In our tests on over 100 crystals, our DFT code's and VASP's mean charges of an element differed by 0.01 e in the median, and by about 0.3 e at most, in perchlorates, where our DFT code's match a calculation with all the electrons."}, "notes": ["A Bader charge is not an oxidation state: in a salt it's usually smaller, and in an alloy it also counts how the atoms share the space.", "Our own script averages the atoms' charges, and gives any maximum of the density on a bond between two like atoms of a non-metal or metalloid to those atoms.", "Electrons between the atoms, as in an electride, count as an atom's unless the density has a maximum there."], "caution": "The crystal's structure or ground state is in some doubt; see the notes after the results.", "values": {"mean_charges_e": {"Ni": -0.12, "In": 0.5}, "mean_basin_volumes_Å3": {"Ni": 11.7, "In": 14.4}}, "structure": {"cell": {"a": 5.774, "c": 3.678}, "sites": [["Ni", "8h", 0.1868, 0.4113, 0], ["In", "2a", 0, 0, 0]], "relaxed_in": "r²SCAN", "starting_structure": "a calculated one from the Alexandria database"}, "ground_state": {"method": "r²SCAN", "program": "our DFT code", "energy_above_hull_meV_per_atom": 86, "magnetic_order": "ferromagnetic"}, "notes_on_the_results": {"notes": ["The remaining notes are on the crystal's structure and ground state.", "DFT often gives a metal weak moments that the real one lacks, so this one's may not be real."]}, "run_times": {"this_property": ["Our DFT code, r²SCAN single point with Bader charges (5 atoms, 1,440 k-points, spin-polarised): 82 s on 4 vCPUs (AMD EPYC)."]}}